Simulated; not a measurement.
{"formula": "Eu2Si5N8", "space_group": "Pmn2_1", "property": "band gap and magnetic moments under pressure", "method": {"name": "r²SCAN, from cells of slightly less and more volume with the shape and atoms relaxed, at 0 K", "program": "dft", "known_error": "In our tests of r²SCAN on nine mostly stiff crystals without moments, the gap's dE/d ln V was on average 1.0 eV from the measured one and its dE/dP 7 meV per GPa, though a soft crystal's error per GPa can be many times that, and those tests say nothing of a magnet's slopes."}, "notes": ["The remaining notes are on the crystal's structure and ground state.", "r²SCAN can make the volume of a compound of divalent Eu 5% too small.", "r²SCAN puts europium's filled 4f states too high, so the real gap may be much wider than r²SCAN's.", "r²SCAN can choose the wrong magnetic order, or give one to a crystal that really has none."], "caution": "Some of these results are doubtful; see the notes after them.", "structure": {"cell": {"a": 5.696, "b": 6.81, "c": 9.323}, "sites": [["Eu", "2a", 0, 0.1123, 0], ["Eu", "2a", 0, 0.1235, 0.362], ["Si", "2a", 0, 0.5797, 0.905], ["Si", "2a", 0, 0.5978, 0.463], ["Si", "2a", 0, 0.9451, 0.6879], ["Si", "4b", 0.2482, 0.6664, 0.1826], ["N", "2a", 0, 0.4143, 0.5925], ["N", "2a", 0, 0.5749, 0.0938], ["N", "2a", 0, 0.8105, 0.8443], ["N", "2a", 0, 0.8274, 0.5257], ["N", "4b", 0.2486, 0.0867, 0.6943], ["N", "4b", 0.2496, 0.556, 0.3545]], "relaxed_in": "r²SCAN", "starting_structure": "a measured one from the Crystallography Open Database"}, "values": {"gap_slope_with_pressure_meV_per_GPa": -18.3, "gap_slope_with_log_volume_eV": 3.08, "least_direct_gap_slope_with_log_volume_eV": 3.02, "log_moment_slope_with_log_volume": 0.02, "hydrostatic_bulk_modulus_GPa": 168}, "ground_state": {"method": "r²SCAN", "program": "dft", "energy_above_hull_meV_per_atom": 0, "band_gap_eV": 0.61, "magnetic_order": "ferromagnetic", "kind_of_order_is_decided_in_this_method": false}, "notes_on_the_results": {"notes": ["With 2% less and more volume (steps of 0.02 in ln V), and the shape and atoms relaxed, in the same magnetic order, the pressure changes by +3.48 and −3.24 GPa, which is a bulk modulus of 168 GPa. Each 1% of volume changes a by 0.33%, b by 0.40% and c by 0.28%.", "The r²SCAN gap changes by −60 meV when squeezed and by +63 meV when stretched, so dE/d ln V is 3.08 eV and dE/dP is −18.3 meV per GPa.", "The least direct gap changes by −59 meV when squeezed and by +62 meV when stretched, so its dE/d ln V is 3.02 eV and its dE/dP is −18.0 meV per GPa.", "The integral of the spin density's size, which is 0.95 μB per atom, changes by −0.03% when squeezed and by +0.03% when stretched, so d ln m/d ln V is 0.02. The net moment doesn't change.", "Its elastic constants didn't settle whether the structure is mechanically stable, and these results are for it with its symmetry kept.", "The remaining notes are on the crystal's structure and ground state.", "The magnetic order is undecided, since the lowest states are too close to rank with confidence."]}, "run_times": {"this_property": ["r²SCAN relaxation in a fixed cell, 6 runs (30 atoms, 120 k-points, spin-polarised): from 62 s (3 steps) to 2.1 min (6 steps) on 16 vCPUs (AMD EPYC), summing to 9.4 min.", "r²SCAN single point with band energies, 3 runs (30 atoms, 120 k-points, spin-polarised): from 54 s (bands at 48 k-points) to 69 s (bands at 75 k-points) on 16 vCPUs (AMD EPYC), summing to 3.0 min.", "Together these used 3.3 vCPU-hours."]}}